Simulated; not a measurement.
{"formula": "NbPtCu4", "space_group": "F-43m", "property": "Bader charges", "method": {"name": "r²SCAN, with Bader's analysis of the density", "program": "our DFT code", "known_error": "In our tests on over 100 crystals, our DFT code's and VASP's mean charges of an element differed by 0.01 e in the median, and by about 0.3 e at most, in perchlorates, where our DFT code's match a calculation with all the electrons."}, "notes": ["A Bader charge is not an oxidation state: in a salt it's usually smaller, and in an alloy it also counts how the atoms share the space.", "Our own script averages the atoms' charges, and gives any maximum of the density on a bond between two like atoms of a non-metal or metalloid to those atoms.", "Electrons between the atoms, as in an electride, count as an atom's unless the density has a maximum there.", "The values leave out spin–orbit coupling."], "structure": {"cell": {"a": 6.756}, "sites": [["Nb", "4a", 0, 0, 0], ["Pt", "4c", 0.25, 0.25, 0.25], ["Cu", "16e", 0.6248, 0.6248, 0.6248]], "relaxed_in": "r²SCAN", "starting_structure": "a calculated one from the Alexandria database"}, "values": {"mean_charges_e": {"Nb": 1.43, "Pt": -0.97, "Cu": -0.12}, "mean_basin_volumes_Å3": {"Nb": 13.4, "Pt": 19.4, "Cu": 11.1}}, "ground_state": {"method": "r²SCAN", "program": "our DFT code", "energy_above_hull_meV_per_atom": 45, "magnetic_order": "none"}, "run_times": {"this_property": ["Our DFT code, r²SCAN single point with Bader charges (6 atoms, 11×11×11 k-mesh): 17 s on 4 vCPUs (AMD EPYC)."]}}